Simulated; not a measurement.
{"material": "rutile TiO₂ with 2 Ga for Ti and 1 O vacancy in 8 formula units, in the lowest arrangement found, as a (101) film clamped to the lattice of SnO₂", "wanted": "its permittivity, soft modes and gap, as a capacitor's dielectric", "series": ["rutile TiO₂ with 2 M for Ti and 1 O vacancy in 8 formula units, in the lowest arrangement found, as a (101) film clamped to the lattice of SnO₂: M changes", "rutile TiO₂ with 2 Ga for Ti and 1 O vacancy in 8 formula units, in the lowest arrangement found, as a (hkl) film clamped to the lattice of SnO₂: the film's plane changes", "rutile TiO₂ with 2 Ga for Ti and 1 O vacancy in 8 formula units, in the lowest arrangement found, as a (101) film clamped to the lattice of an electrode: the electrode changes"], "method": "Plane-wave PAW DFT in VASP 6.6.1 (a patched build, r10), at 0 K and without spin, in a neutral periodic cell, Ti₆Ga₂O₁₅. It has a cutoff of 600 eV, mostly the GW potentials, a correction for Pulay stress, and 16 k-points, moved a quarter of a step off Γ. The learned potential PET-MAD relaxed all 16 distinct arrangements of the added and missing atoms, and the film keeps the stress-free cell's. It then searched for distortions from 33 shaken starts, and PBEsol relaxed its lowest 3 minima and went on from the lowest. The arrangements had two searches, of which the second and longer favoured symmetric ones, and replaced the first only if PBEsol put it 3 meV per formula unit lower. As the cell repeats, its added Ga atoms form endless rows of sites under 4.7 Å apart. Each functional relaxed the atoms and the lattice itself, and went on downhill wherever a vibration at Γ was unstable, alone or with a strain, whose stiffness was taken from the learned potential. So only distortions with this cell's period were tried. The film is a bulk cell with no surfaces, which can stretch and shear out of its plane. Its strain is counted from the stress-free cell's lattice in the same functional, with the shear that its dopants' order gives it, and is positive in tension. The electrode gives only its lattice, which is relaxed in that functional without spin. The misfit is between the two crystals' lattices, each averaged to its ideal phase's symmetry. Force constants are by central differences: along all 66 directions in PBEsol, and along the soft and polar ones (15 in r²SCAN+rVV10 and 16 in the LDA) in the others, with PBEsol's between the rest. Optical permittivities and Born charges are by perturbation theory, which VASP doesn't have for meta-GGAs. So each permittivity that is labelled r²SCAN+rVV10 has that functional's structure and forces, but PBEsol's optical part and Born charges on that structure. For fields of 1 MV/cm, the atoms are relaxed at fixed strain under the field's forces on their zero-field Born charges, with the symmetry that the field leaves. Gaps are on a finer mesh through Γ. A hybrid's is for the r²SCAN+rVV10 structure, as PBEsol's gap there plus the hybrid's change from it on a coarse mesh. The dielectric-dependent hybrid is PBE0 with its share of exact exchange set to 1 over PBEsol's mean optical permittivity there. In r²SCAN+rVV10 the force on an atom of Ga has a numerical ripple as it crosses the real-space grid. That was measured by sliding the whole crystal rigidly, at one k-point, and taken off the force constants, though some of it remains in the structure and in the values in a field. ", "definitions": "Permittivities are relative and at fixed strain, for one domain with classical ions at 0 K, and have no part from moving walls, hopping defects or carriers. a, b and c are the conventional axes of the ideal rutile structure, as this cell deforms them. Where it shears them, values along a, b and c are along the three perpendicular directions that lie nearest to them. A mean is a third of the trace. A numerical range is for every force constant being 0.1 eV/Å² stiffer or softer, and a permittivity is given as over a value where a direction that carries a dipole is too flat to resolve. The permittivity between two fields is the change in electric displacement over the change in field, each applied to the relaxed cell. An axis's soft mode is the lowest transverse vibration that gives at least a tenth of the ions' permittivity along it, or else the one that gives most. Where several give about a tenth, a slight change in the forces can change which that is. Even with no strain, a film's plane can split equal vibrations, and so their share. A negative frequency is an imaginary one. A polar distortion is one that allows a polarisation which the ions on their ideal sites wouldn't, and may be only a dopant's off-centring. Shifts are from the nearest ideal sites, less the anions' mean shift. Their polarisation has no part from the electrons, and includes that of the atoms that move around a dopant or vacancy, which isn't ferroelectricity. Space groups hold within 0.012 Å, and coordinations are Hoppe's effective ones. A cell's framework is the bonds of the cations on Ti's sites, up to 1.3 times each one's mean length. The cell counts as its phase while it keeps most of the ideal framework's bonds, gains few others, and keeps roughly its shape, so it may be tilted, distorted, or rebuilt around a dopant.", "known_errors": ["Against measurements, where the first method is judged by marks that were set beforehand. In these checks alone, a cell with any polar distortion counts as having a 1/ε of 0, since none of the measured crystals is ferroelectric.", "1/ε of rutile, anatase, SnO₂ and GeO₂ at room temperature, in r²SCAN+rVV10, PBEsol and the LDA: 7 values are off by a mean 27%, 31% and 21%, or with signs −23%, −31% and −19% (mark 20%). That misses.", "1/ε of rutile, titanates and BaZrO₃ under 50 K, in r²SCAN+rVV10, PBEsol and the LDA: 6 values are off by a mean 32%, 49% and 31%, or with signs −27%, −49% and −2.7% (mark 20%). That misses.", "1/ε between undoped oxides or their axes, in r²SCAN+rVV10, PBEsol and the LDA: 20 changes are off by 23%, 24% and 26% of their mean size (mark 50%); the sign is right in 20, 20 and 20 of 20 (mark 80%). That passes. Scored again afterwards, with each polar cell's own permittivity: 20 changes are off by 24%, 26% and 26% of their mean size; the sign is right in 20, 19 and 20 of 20.", "1/ε with doping or alloying, in rutile, perovskites and MgO, where Al in rutile has only a sign, in r²SCAN+rVV10, PBEsol and the LDA: 7 changes are off by 132%, 122% and 136% of their mean size (mark 50%); the sign is right in 8, 5 and 7 of 10 (mark 80%). That misses. Scored again afterwards, with each polar cell's own permittivity: 7 changes are off by 62%, 72% and 63% of their mean size; the sign is right in 8, 6 and 7 of 10.", "Anatase's soft mode under strain, with no measurement on strained rutile, in r²SCAN+rVV10, PBEsol and the LDA: 3 changes are off by 113%, 121% and 62% of their mean size (mark 50%); the sign is right in 3, 3 and 3 of 3 (mark 100%). That misses.", "SrTiO₃'s permittivity between ±1 MV/cm at room temperature, from a fit that is probably extrapolated, and which of two directions in rutile a field lowers more, in r²SCAN+rVV10, PBEsol and the LDA: 1 value is off by 39%, 54% and 17%, or with signs 39%, 54% and 17% (mark 30%); the sign is right in 1, 1 and 1 of 1 (mark 100%). That misses.", "Undoped oxides' soft modes at room temperature, in r²SCAN+rVV10, PBEsol and the LDA: 11 values are off by a mean 17%, 27% and 15%, or with signs −14%, −27% and −9% (mark 15%). That misses.", "Lattice constants from rutile to RuO₂, IrO₂ and SnO₂, in r²SCAN+rVV10, PBEsol and the LDA: 6 changes are off by 10%, 17% and 16% of their mean size (mark 20%); the sign is right in 6, 6 and 6 of 6 (mark 100%). That passes.", "Undoped oxides' lattice constants at room temperature, in r²SCAN+rVV10, PBEsol and the LDA: 12 values are off by a mean 0.2%, 0.3% and 1.2%, or with signs −0.2%, −0.3% and −1.2% (mark 0.5%). That passes.", "Undoped oxides' optical permittivity, which for the first method is PBEsol's on its structure, in r²SCAN+rVV10, PBEsol and the LDA: 7 values are off by a mean 15%, 16% and 15%, or with signs 15%, 16% and 15% (mark 10%). That misses.", "Undoped oxides' gaps, mostly optical ones, in HSE06, the dielectric-dependent hybrid, r²SCAN+rVV10, PBEsol and the LDA: 18 values are off by a mean 8%, 6%, 29%, 42% and 40%, or with signs −2.6%, 3.0%, −29%, −42% and −40% (mark 10%); 11 changes are off by 38%, 20%, 38%, 48% and 43% of their mean size (mark 50%); the sign is right in 10, 11, 10, 9 and 10 of 11 (mark 80%). That passes.", "Undoped rutile TiO₂ is much too soft here. Its permittivity in r²SCAN+rVV10 is about 270 along a and 440 along c, against a measured 90 and 167 at room temperature, and 115 and 251 at 4 K (Samara and Peercy). So it probably turns polar too readily with strain or dopants. In PBEsol even the stress-free crystal distorts, by its vibration at (½, ½, ¼), which the real one doesn't.", "A ferroelectric cell's permittivity is that of one frozen domain. So a dopant or strain that makes it more polar can lower it here, and yet raise it at room temperature, by bringing the Curie point nearer. No such permittivity has a check against measurements.", "A finer k-mesh moved a soft mode's force constant by up to 0.1 eV/Å² in rutile, anatase and SrTiO₃, which is about 3% of a permittivity of 100, and 30% of one of 1,000. Equivalent axes can differ by as much. Four cases were repeated whole on finer meshes, which moved their gaps by under 1%.", "In the first 63 repeats in Quantum ESPRESSO, with other potentials, PBEsol's 1/ε differed by a median 3%. Soft crystals differed more: KTaO₃'s permittivity was about 330 here and 2,500 there, and BaO's 109 and 75.", "A doped cell is one arrangement, and not an average over them. So the arrangement, and the cell's shape, can decide the sign of a change, and of a trend with the share.", "The learned potential slightly favours polar forms. Of the first 135 cells that were searched again from another seed, two ended lower, by 1 and 4 meV per formula unit. "], "doubts": ["Some of these results are doubtful; see the notes after them."], "static_permittivity_normal_to_the_film": {"r²SCAN+rVV10": 57.2, "PBEsol": 54.0, "LDA": 58.1}, "static_permittivity_along_a_b_c": {"r²SCAN+rVV10": [84.8, 86.5, 60.8], "PBEsol": [57.4, 55.6, 66.0], "LDA": [70.1, 77.3, 69.1]}, "mean_static_permittivity": {"r²SCAN+rVV10": 77.4, "PBEsol": 59.6, "LDA": 72.2}, "principal_static_permittivities": {"r²SCAN+rVV10": [49.7, 83.1, 99.3], "PBEsol": [38.5, 52.1, 88.4], "LDA": [51.9, 66.6, 98.0]}, "optical_permittivity_along_a_b_c": {"PBEsol on the r²SCAN+rVV10 structure": [5.55, 5.74, 6.71], "PBEsol": [5.43, 5.61, 6.61], "LDA": [5.63, 5.8, 6.78]}, "normal to the film": {"static_permittivity's_numerical_range": {"r²SCAN+rVV10": [54.6, 60.5], "PBEsol": [52.3, 55.9], "LDA": [56.1, 60.4]}, "permittivity_between_fields_of_±1_MV_per_cm": {"r²SCAN+rVV10": 65.7, "PBEsol": 54.9, "LDA": 60.9}, "polarisation_gained_in_each_field_uC_per_cm2": {"r²SCAN+rVV10": [4.63, 6.83], "PBEsol": [4.47, 5.08], "LDA": [4.72, 5.88]}, "energy_stored_in_each_field_J_per_cm3": {"r²SCAN+rVV10": [2.27, 3.7], "PBEsol": [2.19, 2.61], "LDA": [2.31, 3.13]}}, "soft_mode_along_a_b_c_per_cm": {"r²SCAN+rVV10": [61, 61, 110], "PBEsol": [88, 104, 85], "LDA": [74, 74, 104]}, "its_share_of_the_ions'_permittivity": {"r²SCAN+rVV10": [0.53, 0.38, 0.36], "PBEsol": [0.3, 0.14, 0.18], "LDA": [0.26, 0.19, 0.38]}, "the_cell's_lowest_and_highest_optical_vibration_per_cm": {"PBEsol": [86, 812]}, "gap_eV": {"r²SCAN+rVV10": 2.59, "PBEsol": 2.27, "LDA": 2.17, "HSE06": 3.82, "dielectric-dependent hybrid": 3.77}, "dielectric-dependent_hybrid's_share_of_exact_exchange": 0.167, "space_group": {"r²SCAN+rVV10": "P1, whose arrangement is itself polar", "PBEsol": "P1, whose arrangement is itself polar", "LDA": "P1, whose arrangement is itself polar"}, "a_b_c_A": {"r²SCAN+rVV10": [4.711, 4.748, 2.955], "PBEsol": [4.737, 4.772, 2.949], "LDA": [4.684, 4.725, 2.924]}, "angles_deg": {"r²SCAN+rVV10": [89.3, 93.6, 87.9], "PBEsol": [89.2, 93.7, 87.7], "LDA": [89.3, 94.0, 87.8]}, "volume_per_formula_unit_A3": {"r²SCAN+rVV10": 32.96, "PBEsol": 33.22, "LDA": 32.25}, "mean_polar_shift_of_Ti_along_a_b_c_A": {"r²SCAN+rVV10": [0.132, 0.075, -0.086], "PBEsol": [0.159, 0.085, -0.095], "LDA": [0.131, 0.078, -0.093]}, "polarisation_of_the_ions'_shifts_by_formal_charges_uC_per_cm2": {"r²SCAN+rVV10": 20.7, "PBEsol": 24.9, "LDA": 21.9}, "as_a_film": {"normal_along_a_b_c": [0.54, -0.02, 0.84], "electrode's_a_c_A": {"r²SCAN+rVV10": [4.747, 3.201], "PBEsol": [4.769, 3.211], "LDA": [4.724, 3.192]}, "strain_of_a_c_that_sets_the_plane_percent": {"r²SCAN+rVV10": [3.64, 7.64], "PBEsol": [3.81, 8.21], "LDA": [3.85, 8.36]}, "mean_stress_in_the_plane_GPa": {"r²SCAN+rVV10": 10.6, "PBEsol": 9.7, "LDA": 11.4}, "energy_over_the_stress-free_cell_meV_per_formula_unit": {"r²SCAN+rVV10": 99.4, "PBEsol": 98.8, "LDA": 112.1}}, "what_explains_them_in_r²SCAN+rVV10": {"by_element": {"Ga": {"mean_bond_A": 1.941, "shortest_bond_A": 1.867, "coordination": 4.8, "largest_shift_A": 0.42, "mean_PBEsol_born_charge_along_a_b_c_e": [3.15, 3.23, 3.98]}, "Ti": {"mean_bond_A": 1.942, "shortest_bond_A": 1.745, "coordination": 5.2, "largest_shift_A": 0.34, "mean_PBEsol_born_charge_along_a_b_c_e": [5.09, 5.37, 6.37]}, "O": {"largest_shift_A": 0.25, "mean_PBEsol_born_charge_along_a_b_c_e": [-2.45, -2.58, -3.08]}}, "framework's_bonds": {"ideal": 45, "lost": 0, "new": 0}, "cations_on_the_sites_beside_each_anion_vacancy": ["Ga Ga Ti"], "valence_edge": {"over_the_mean_potential_at_the_oxygen_cores_eV": 122.6, "elements'_shares": {"O": 0.97}}, "conduction_edge": {"over_the_mean_potential_at_the_oxygen_cores_eV": 125.18}}, "changes": {"from": "rutile TiO₂ with 2 Ga for Ti and 1 O vacancy in 8 formula units, in the lowest arrangement found, stress-free", "1000 over the mean static permittivity": {"r²SCAN+rVV10": 7.2, "PBEsol": 6.2, "LDA": 4.1, "methods_agree_on_the_sign": "yes"}, "the gap, in eV": {"r²SCAN+rVV10": 0.14, "PBEsol": 0.2, "LDA": 0.14, "HSE06": 0.13, "dielectric-dependent hybrid": 0.23, "methods_agree_on_the_sign": "yes"}}, "r²SCAN+rVV10_structure": {"cell_A": [[4.779, 4.848, -0.229], [4.628, -4.647, -0.247], [-4.628, -0.162, -5.672]], "fractional_positions": {"Ga": "0.3859 0.8614 0.7233; 0.9328 0.9976 0.9980", "Ti": "0.1475 0.6441 0.2563; 0.8805 0.3946 0.7750; 0.2731 0.2648 0.4944; 0.6725 0.1392 0.2903; 0.7848 0.7622 0.5055; 0.5038 0.4803 0.9967", "O": "0.3715 0.1815 0.7577; 0.3730 0.5639 0.7410; 0.0617 0.7548 0.5068; 0.4387 0.7417 0.4748; 0.1181 0.3167 0.2456; 0.1200 0.9293 0.2385; 0.1860 0.4988 0.9944; 0.8731 0.0636 0.7514; 0.8606 0.6742 0.7491; 0.5562 0.2444 0.4977; 0.9493 0.2481 0.5047; 0.6275 0.4275 0.2532; 0.6536 0.9987 0.9978; 0.6260 0.8189 0.2487; 0.7989 0.4938 0.9990"}}, "notes_on_the_results": {"doubts": ["The dopants have one of several orientations to the film, the same at every strain. In the stress-free cell, PBEsol's permittivity is 77.1 normal to this plane, and 63.0 to 86.5 over the planes that are equivalent without dopants or distortions.", "Since the film keeps the shear of its dopants' order, lengths in its plane differ by up to 1.3% in r²SCAN+rVV10 from those of an unsheared film on that electrode, whose permittivity could differ by tens of percent.", "In r²SCAN+rVV10, PBEsol and the LDA the cell is polar, so its permittivity may be a frozen ferroelectric's, and far from that at room temperature."]}, "run_times": ["a search with the learned potential PET-MAD, 3 runs (12 to 23 atoms): 35 to 154 s each on 16 vCPUs (AMD EPYC, Intel Xeon).", "a search with the learned potential PET-MAD (23 atoms): 175 s on 32 vCPUs (AMD EPYC).", "PBEsol relaxation in VASP, 13 runs (12 to 23 atoms): 170 to 663 s each on 16 vCPUs (AMD EPYC, Intel Xeon).", "PBEsol forces on displaced atoms in VASP, 20 runs (23 atoms): 584 to 1,500 s each on 16 vCPUs (AMD EPYC, Intel Xeon).", "r²SCAN+rVV10 relaxation in VASP, 5 runs (12 to 23 atoms): 706 to 1,392 s each on 16 vCPUs (AMD EPYC).", "PBEsol permittivity and Born charges by perturbation theory in VASP, 4 runs (23 atoms): 831 to 1,262 s each on 16 vCPUs (AMD EPYC, Intel Xeon).", "r²SCAN+rVV10 forces on displaced atoms in VASP, 17 runs (23 atoms): 464 to 1,256 s each on 16 vCPUs (AMD EPYC, Intel Xeon).", "r²SCAN+rVV10 forces on a crystal that slides across the grid in VASP, 4 runs (23 atoms): 690 to 1,507 s each on 16 vCPUs (AMD EPYC).", "r²SCAN+rVV10 relaxation under constant forces in VASP, 8 runs (23 atoms): 1,212 to 1,957 s each on 16 vCPUs (AMD EPYC, Intel Xeon).", "PBEsol relaxation under constant forces in VASP, 4 runs (23 atoms): 374 to 706 s each on 16 vCPUs (AMD EPYC).", "LDA relaxation in VASP, 3 runs (12 to 23 atoms): 290 to 656 s each on 16 vCPUs (AMD EPYC, Intel Xeon).", "LDA forces on displaced atoms in VASP, 4 runs (23 atoms): 747 to 1,053 s each on 16 vCPUs (AMD EPYC, Intel Xeon).", "LDA permittivity and Born charges by perturbation theory in VASP, 2 runs (23 atoms): 772 to 857 s each on 16 vCPUs (AMD EPYC).", "LDA relaxation under constant forces in VASP, 4 runs (23 atoms): 279 to 503 s each on 16 vCPUs (AMD EPYC).", "r²SCAN+rVV10 levels on a fine mesh in VASP (23 atoms): 672 s on 16 vCPUs (AMD EPYC).", "PBEsol levels on a fine mesh in VASP, 3 runs (23 atoms): 160 to 294 s each on 16 vCPUs (AMD EPYC, Intel Xeon).", "LDA levels on a fine mesh in VASP (23 atoms): 239 s on 16 vCPUs (Intel Xeon).", "HSE06 single point in VASP, 2 runs (23 atoms): 607 to 617 s each on 32 vCPUs (AMD EPYC).", "dielectric-dependent hybrid single point in VASP (23 atoms): 503 s on 32 vCPUs (Intel Xeon)."]}